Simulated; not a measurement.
{"formula": "Ca6AgIn5", "space_group": "P2/m", "property": "electric field gradients and quadrupole couplings", "method": {"name": "r²SCAN", "program": "dft", "known_error": "In our tests on 74 crystals, 83 quadrupole couplings of various elements lay typically 10% from the measured ones, and within 25% four times in five, though small ones can be far off."}, "notes": ["Spin–orbit coupling is left out, which can move the gradients at and beside In. In our tests it moved some heavy elements' by next to nothing, and Bi's in Bi₂Se₃ by over half."], "caution": "Some of these results are doubtful; see the notes after them.", "values": {"sites": null}, "structure": {"cell": {"a": 5.371, "b": 7.694, "c": 8.495, "beta": 108.28}, "sites": [["Ca", "2i", 0, 0.2438, 0], ["Ca", "4o", 0.3379, 0.248, 0.6737], ["Ag", "1d", 0.5, 0, 0], ["In", "1e", 0.5, 0.5, 0], ["In", "2m", 0.1681, 0, 0.3399], ["In", "2n", 0.1672, 0.5, 0.3367]], "relaxed_in": "r²SCAN", "starting_structure": "a calculated one from the Alexandria database"}, "ground_state": {"method": "r²SCAN", "program": "dft", "energy_above_hull_meV_per_atom": 12, "magnetic_order": "none"}, "notes_on_the_results": {"notes": ["The gradients are for atoms at rest. Vzz is the tensor's principal value of largest size, in 10²¹ V/m², and η its asymmetry. C_Q is the size of eQVzz/h, for ¹¹⁵In, which has spin 9/2 and Q = +772 mb (Stone, IAEA, INDC(NDS)-0833, 2021). A site's number counts its element's sites in the structure's order. None is given as a value, since a gradient at In didn't settle.", "At In1, Vzz = −6.65 along b and η = 0.16, so ¹¹⁵In has C_Q = 124 MHz and its highest NQR line at 20.7 MHz. A coarser mesh of k-points changes it by 19%.", "At In2, Vzz = −1.23 at 86° to its shortest bond (to Ca) and η = 0.37, so ¹¹⁵In has C_Q = 22.9 MHz and its highest NQR line at 3.78 MHz. A coarser mesh of k-points changes it by 9%.", "The gradient at In3 didn't settle, since its Vzz of about −1.04 changes by 0.74 on a coarser mesh of k-points.", "By Löwdin's projections, In1's p orbital along the axis of Vzz holds 0.99 electrons, and the two across it 0.78 each on average; In2's p orbital along the axis of Vzz holds 0.86 electrons, and the two across it 0.81 each on average. These counts move charge from anions to cations, so they compare only between sites with like neighbours, and to about 0.03 electron. In our tests such counts followed large changes of a gradient, but not always those of about 10%.", "Vzz at other sites: Ca1 −0.11, Ca2 −0.38, Ag −1.29.", "At another element's site that isn't called unsure, a coarser mesh of k-points may change the gradient by up to a quarter, or by 0.04 × 10²¹ V/m² where it is small.", "The remaining notes are on the crystal's structure and ground state.", "The crystal's structure is within 0.1 Å of space group Cmmm."]}, "run_times": {"this_property": ["r²SCAN single point with electric field gradients, 2 runs (12 atoms): 11 s (270 k-points) and 27 s (576 k-points) on 16 vCPUs (AMD EPYC).", "r²SCAN single point (12 atoms, 270 k-points): 21 s on 16 vCPUs (AMD EPYC).", "Together these used 16 vCPU-minutes."]}}